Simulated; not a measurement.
{"formula": "LaAlO3", "space_group": "Cmcm", "property": "Bader charges", "method": {"name": "r²SCAN, with Bader's analysis of the density", "program": "our DFT code", "known_error": "In our tests on over 100 crystals, our DFT code's and VASP's mean charges of an element differed by 0.01 e in the median, and by about 0.3 e at most, in perchlorates, where our DFT code's match a calculation with all the electrons."}, "notes": ["Sites are numbered by element in the order of the structure's list, and are given only where an element's atoms differ by 0.05 e or more.", "A Bader charge is not an oxidation state: in a salt it's usually smaller, and in an alloy it also counts how the atoms share the space.", "Our own script averages the atoms' charges, and gives any maximum of the density on a bond between two like atoms of a non-metal or metalloid to those atoms.", "The remaining notes are on the crystal's structure and ground state.", "The gap in r²SCAN is typically 20 to 30% too narrow, by our tests."], "values": {"mean_charges_e": {"La": 2.21, "Al": 2.55, "O": -1.59}, "charges_of_unlike_sites_e": {"O1": -1.66, "O2": -1.56, "O3": -1.66, "O4": -1.55}, "mean_basin_volumes_Å3": {"La": 18.6, "Al": 3.6, "O": 17.1}}, "structure": {"cell": {"a": 12.304, "b": 7.095, "c": 10.177}, "sites": [["La", "4a", 0, 0, 0], ["La", "8e", 0.3292, 0, 0], ["Al", "4c", 0, 0.406, 0.25], ["Al", "8g", 0.1289, 0.7944, 0.25], ["O", "4c", 0, 0.9042, 0.25], ["O", "8f", 0, 0.3118, 0.0911], ["O", "8g", 0.1191, 0.5458, 0.25], ["O", "16h", 0.1773, 0.1565, 0.5936]], "relaxed_in": "r²SCAN", "starting_structure": "a calculated one from the Alexandria database"}, "ground_state": {"method": "r²SCAN", "program": "our DFT code", "energy_above_hull_meV_per_atom": 50, "magnetic_order": "none"}, "notes_on_the_results": {"notes": ["The remaining notes are on the crystal's structure and ground state.", "The crystal lies 50 meV per atom above another structure of this formula, a measured one (COD 1521190) in space group R-3c."]}, "run_times": {"this_property": ["Our DFT code, r²SCAN single point with Bader charges (30 atoms, 108 k-points): 18 s on 16 vCPUs (AMD EPYC)."]}}